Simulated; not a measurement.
{"formula": "ZnInGaSe2S2", "space_group": "P1", "property": "large polarons", "method": {"name": "r²SCAN, by Fröhlich's model and Feynman's solution of it, from the band masses, the Born charges and the vibrations at Γ", "program": "dft", "known_error": "In our tests on six simple semiconductors and halides, the electrons' coupling lay within 20% of the value that follows from measurements in five (listed by Devreese, arXiv:cond-mat/0004497) and was half of it in CuCl (whose measured phonon we took from memory), and holes, edges of d or f bands and compounds of Pb, Bi or Po weren't tested."}, "notes": ["Spin–orbit coupling is left out. Where an edge is made of the levels of In or Se, other than s levels, it can change that carrier's mass severalfold, and the other values change with the mass.", "Masses are in electron masses, at the polar phonons' energy from each band edge, and α is the Fröhlich coupling. The model leaves out short-range forces, which can trap a carrier whatever its α.", "The remaining notes are on the crystal's structure and ground state.", "The gap in r²SCAN is typically 20 to 30% too narrow, by our tests."], "values": {"electron_frohlich_coupling": 0.57, "electron_polaron_binding_meV": 18, "electron_polaron_mass_m_e": 0.22, "hole_frohlich_coupling": 1.41, "hole_polaron_binding_meV": 44, "hole_polaron_mass_m_e": 1.2, "mean_longitudinal_polar_phonon_meV": 31}, "structure": {"cell": {"a": 5.621, "b": 5.655, "c": 6.658, "alpha": 114.23, "beta": 114.99, "gamma": 89.98}, "sites": [["Zn", "1a", 0, 0, 0], ["In", "1a", 0.5017, 0.485, 0.0029], ["Ga", "1a", 0.7406, 0.2396, 0.5015], ["Se", "1a", 0.105, 0.6188, 0.7211], ["Se", "1a", 0.9079, 0.8836, 0.2812], ["S", "1a", 0.3746, 0.3548, 0.2643], ["S", "1a", 0.6311, 0.1052, 0.7382]], "relaxed_in": "r²SCAN", "starting_structure": "a calculated one from the Open Quantum Materials Database"}, "ground_state": {"method": "r²SCAN", "program": "dft", "energy_above_hull_meV_per_atom": 18, "magnetic_order": "none"}, "notes_on_the_results": {"notes": ["ε∞ is 6.03 and ε₀ is 9.39, and 1/ε∞ − 1/ε₀, as a mean over directions, is 0.0594. The longitudinal polar modes that screen most lie between 11 and 44 meV. One mean stands for them only roughly.", "Electrons, at Γ: the conductivity mass is 0.20, and α uses ⟨√m⟩² = 0.20. Summed over the polar modes, α is 0.57, and with a mean phonon of 31 meV the length √(ħ/2mω) is 24.9 Å. The polaron is bound by 17.8 meV, and its mass is 0.22.", "Holes, at Γ: the conductivity mass is 0.74, and α uses ⟨√m⟩² = 1.2. Summed over the polar modes, α is 1.41, and with a mean phonon of 31 meV the length √(ħ/2mω) is 10.3 Å. The polaron is bound by 43.9 meV, and its mass is 1.2. With the band's anisotropy, the coupling adds to the polaron's mass, to first order, as α = 2.46 would in a round band. By direction and band, the masses run from about 0.17 to 20 or more, so one mass stands for them only roughly. The band is no ellipsoid, and by a rough estimate its warping could change the polaron's mass by a tenth to a fifth.", "Each band within 0.12 eV of an edge is calculated out to 0.4 Å⁻¹ from it, and interpolated smoothly between the calculated directions. The conductivity mass is from the carriers' mean squared speed in those bands, by Boltzmann's weights. Their kT is set to two fifths of the phonons' energy, so that a parabolic band's current would be carried at that energy.", "For the coupling and the range of masses, a band is taken as a parabola in each direction, which understates α and the polaron's mass where it flattens further out. Where it doesn't reach the phonons' energy, the parabola is fitted where it comes nearest to that, and is rough. In the coupling, a split-off band counts by its Boltzmann factor at 300 K, or is left out if it's over 0.04 eV away and flat in some direction. A polaron's mass is the conductivity mass times the factor that Feynman's whole solution gives for the ellipsoid that best fits its band."]}, "run_times": {"this_property": ["r²SCAN DFPT Γ-point phonons, permittivity and Born charges with their ground state (7 atoms, 100 k-points, 144-point k-mesh for the field's response in a reduced basis): 6.2 min on 16 vCPUs (AMD EPYC).", "r²SCAN single point with band energies (7 atoms, 4×4×4 k-mesh, bands at 189 k-points): 9 s on 16 vCPUs (AMD EPYC).", "r²SCAN single point with band energies (7 atoms, 4×4×4 k-mesh, bands at 190 k-points): 41 s on 4 vCPUs (Intel Xeon).", "Together these used 1.7 vCPU-hours."]}}